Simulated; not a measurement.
{"property": "energy of a planar fault in a random alloy", "host": "InP", "host_structure": "zinc-blende", "alloy": "In(1−x)Al(x)P at x = 0.5", "fault": "intrinsic stacking fault on (1 1 1)", "series": ["The intrinsic stacking fault on (1 1 1) in zinc-blende In(1−x)Al(x)P"], "definition": "The energy is the excess over the same cell before it slips, for each unit of area. It's the mean over six planes, each slipped in turn in its three directions, with no atoms changing places, and so with no segregation. The alloy is taken as random, in the host's structure, and needn't be stable so.", "method": "r²SCAN, with plane waves and PAW, in a leaning periodic cell of 144 atoms with no vacuum, and one fault in its 20 Å. The cell is a special quasirandom one of our own making, with as many guests in each plane, annealed so that their pairs, and the changes in those on slipping, are near a random alloy's. Its volume and atoms were relaxed. After each slip the atoms and the cell's height relaxed again. The plane waves faded out smoothly about a cutoff of 360 eV, with Gaussian smearing of 0.02 eV, and energies are taken to zero width. It was relaxed on 2×2×1 k-points, and its energy is on 3×3×1. The DFT code's search for lower electronic states ran on each final structure, and included magnetic ones. HSE06 and PBEsol repeated every slip as single points on r²SCAN's structures, at 300 and 300 eV. The structures were scaled by 0.995 for PBEsol, which brings the pure host to that functional's own volume. HSE06 took the coarser mesh, and its energies add r²SCAN's change from that to the finer one. There is no spin–orbit coupling, and no vibration or temperature. r²SCAN took 3 such cells, from different seeds, and the energy is their mean. The other methods took the first alone, and add r²SCAN's change from that to the mean. The details below are the first's.", "known_errors": "The changes from the pure host missed their check against six measured alloys, of Cu, Ag, Ni and Ge. All fell, as measured, but five fell too far, and the median error was 91% (19 mJ/m²). In Cu that can take the energy below zero, where the measured ones stay positive. The one semiconductor was GeSi, whose measured change is within its own error. Real alloys needn't be random. Denser k-meshes moved three metallic alloys' energies by about 2 mJ/m² or less, which is up to a third of a small one. Six pure metals in this short cell were within 3 mJ/m² of their own records, which is 16% for Ag. Dilute cells from different seeds can be alike, and then understate the error.", "fault_energy_mJ_per_m2": {"r2SCAN": 18.2, "HSE06": 15.4, "PBEsol": 11.9}, "agreement": "The methods agree on the sign. They span 6.3, or 42% of their mean size.", "by_cell_r2SCAN_mJ_per_m2": [18.1, 17.9, 18.6], "by_slip_mJ_per_m2": {"r2SCAN": [11.5, 15.7, 20.9, 16.5, 18.2, 21.7, 13.1, 18.2, 14.3, 12.4, 15.9, 23.4, 16.3, 23.7, 22.2, 17.9, 13.0, 31.1], "HSE06": [9.1, 12.9, 18.0, 13.8, 15.4, 18.7, 10.7, 15.4, 11.7, 9.9, 13.1, 20.4, 13.7, 20.8, 19.3, 15.0, 10.4, 27.9], "PBEsol": [6.7, 10.0, 14.4, 10.6, 11.5, 14.8, 7.4, 11.7, 8.6, 6.9, 10.0, 16.5, 10.5, 16.4, 15.2, 11.4, 7.7, 22.8]}, "standard_deviation_of_single_slips_r2SCAN_mJ_per_m2": 5.0, "at_the_fault_r2SCAN": {"on_the_coarser_mesh_mJ_per_m2": 18.1, "expansion_along_the_normal_ang": 0.021, "bonds_across_a_plane": {"Al–P": {"count": 18.0, "mean_ang": 2.388}, "In–P": {"count": 18.0, "mean_ang": 2.544}}}, "before_the_slip_r2SCAN": {"a_ang": 5.685, "a_over_the_host's": 0.9624, "bonds_in_the_cell": {"Al–P": {"count": 144.0, "mean_ang": 2.388}, "In–P": {"count": 144.0, "mean_ang": 2.541}}, "mean_bader_charges_e": {"Al": 2.2, "In": 0.97, "P": -1.59}, "cell_ang": [[12.059, -6.962, 0.0], [0.0, 13.925, 0.0], [0.0, 0.0, 19.693]], "atoms_ang": ["Al 2.115 1.182 0.379", "Al 4.043 4.632 0.450", "Al 6.013 1.159 0.409", "Al 7.952 4.625 0.435", "In 9.955 1.210 0.469", "In -0.003 11.598 0.414", "In 2.051 8.109 0.461", "Al 4.097 -2.303 0.366", "Al 6.011 8.072 0.417", "In 7.976 -2.319 0.375", "In 10.027 -5.815 0.359", "In 0.042 4.626 0.399", "P 2.052 1.197 2.742", "P 3.967 4.795 2.845", "P 6.167 1.094 2.800", "P 7.873 4.541 2.827", "P 10.003 1.176 3.027", "P -0.022 11.439 2.947", "P 1.868 8.108 2.993", "P 4.209 -2.285 2.741", "P 6.049 7.989 2.792", "P 8.112 -2.210 2.937", "P 10.059 -5.828 2.871", "P 0.006 4.816 2.946", "In 4.114 2.365 3.643", "Al 5.986 5.775 3.680", "Al 8.016 2.313 3.686", "In 9.955 5.715 3.724", "Al -0.077 9.228 3.775", "In 2.070 -1.189 3.612", "In 4.034 9.261 3.656", "Al 6.107 -1.143 3.624", "In 8.024 -4.634 3.734", "Al 10.077 -1.103 3.751", "In 0.017 2.391 3.688", "Al 2.003 5.870 3.727", "P 4.148 2.414 6.182", "P 6.000 5.816 6.124", "P 8.000 2.428 6.076", "P 9.870 5.714 6.262", "P -0.172 9.235 6.161", "P 2.007 -1.162 6.142", "P 4.062 9.178 6.179", "P 6.064 -1.198 5.991", "P 8.163 -4.750 6.269", "P 10.182 -1.212 6.143", "P -0.079 2.394 6.214", "P 2.041 5.982 6.114", "In -0.091 -0.016 6.973", "In 2.030 3.581 6.955", "In 4.077 0.009 7.005", "Al 6.082 3.541 6.945", "In 8.079 0.016 6.940", "Al 9.955 3.454 6.959", "Al 0.030 6.984 6.943", "In 1.975 10.369 6.982", "Al 4.049 6.967 6.969", "In 6.089 -3.513 7.044", "Al 7.959 6.914 7.011", "Al 10.039 -3.459 6.971", "P -0.048 -0.001 9.487", "P 2.034 3.519 9.466", "P 4.144 -0.101 9.552", "P 6.138 3.376 9.336", "P 7.951 -0.088 9.498", "P 9.911 3.513 9.339", "P 0.149 7.072 9.330", "P 2.145 10.405 9.515", "P 4.046 7.103 9.380", "P 6.057 -3.501 9.594", "P 7.863 6.894 9.404", "P 9.908 -3.383 9.339", "In 2.042 1.144 10.292", "In 4.131 4.692 10.218", "Al 6.058 1.134 10.235", "Al 7.983 4.630 10.179", "In 10.059 1.139 10.247", "In -0.014 11.526 10.253", "Al 2.077 8.157 10.257", "Al 4.087 -2.372 10.292", "Al 6.011 8.132 10.276", "Al 8.004 -2.329 10.284", "In 9.927 -5.762 10.277", "In -0.055 4.699 10.257", "P 1.849 1.238 12.808", "P 4.134 4.725 12.744", "P 6.028 1.146 12.607", "P 7.937 4.694 12.562", "P 10.185 1.059 12.794", "P -0.040 11.460 12.776", "P 2.034 8.228 12.679", "P 4.042 -2.453 12.650", "P 6.060 8.136 12.692", "P 8.150 -2.384 12.669", "P 10.008 -5.670 12.838", "P -0.110 4.619 12.800", "In 4.005 2.333 13.587", "Al 6.065 5.854 13.461", "In 8.083 2.326 13.520", "In 10.000 5.811 13.538", "Al 0.028 9.240 13.552", "In 2.021 -1.192 13.540", "Al 4.066 9.247 13.471", "In 6.063 -1.213 13.551", "Al 8.008 -4.605 13.545", "Al 10.018 -1.199 13.557", "Al -0.073 2.388 13.600", "In 2.002 5.825 13.540", "P 3.922 2.239 16.127", "P 6.067 5.750 15.822", "P 8.121 2.237 16.069", "P 10.064 5.690 16.069", "P -0.073 9.343 15.934", "P 2.168 -1.082 16.057", "P 4.161 9.328 15.857", "P 6.018 -1.149 16.125", "P 8.019 -4.515 15.947", "P 9.874 -1.212 15.938", "P -0.033 2.477 15.988", "P 2.004 5.683 16.072", "In 0.045 0.055 16.814", "Al 1.997 3.447 16.864", "Al 4.073 0.003 16.913", "In 6.028 3.443 16.888", "Al 8.001 -0.021 16.813", "Al 10.028 3.447 16.831", "In -0.090 6.940 16.762", "In 2.069 10.437 16.797", "In 4.069 6.958 16.798", "Al 6.044 -3.460 16.809", "In 8.023 6.993 16.813", "Al 10.005 -3.442 16.741", "P 0.150 0.087 19.340", "P 2.152 3.433 19.260", "P 4.066 -0.008 19.313", "P 5.998 3.460 19.444", "P 7.903 0.065 19.184", "P 9.911 3.580 19.216", "P -0.042 7.012 19.274", "P 2.147 10.496 19.331", "P 4.124 6.867 19.347", "P 5.924 -3.608 19.214", "P 7.910 6.881 19.351", "P 10.031 -3.461 19.113"]}, "run_times": ["r²SCAN relaxation of the perfect crystal, in the DFT code (2 atoms): 7 s on 8 vCPUs (AMD EPYC).", "r²SCAN relaxation and single point of the perfect alloy, in the DFT code, 3 runs (144 atoms): 305 to 934 s each on 16 vCPUs (AMD EPYC, Intel Xeon).", "r²SCAN relaxation and single point of the alloy, slipped on one plane, in the DFT code, 54 runs (144 atoms): 213 to 911 s each on 16 vCPUs (AMD EPYC, Intel Xeon).", "HSE06 single points on r²SCAN's structures, in the DFT code (144 atoms): 4,945 s on 32 vCPUs (AMD EPYC 9755).", "PBEsol search for the perfect crystal's volume, in the DFT code (2 atoms): 4 s on 8 vCPUs (AMD EPYC).", "PBEsol single points on r²SCAN's structures, in the DFT code, 19 runs (144 atoms): 63 to 292 s each on 16 vCPUs (AMD EPYC, AMD EPYC 9755, Intel Xeon)."]}